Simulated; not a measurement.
{"formula": "C19H15NO5", "space_group": "P-1", "property": "orbital make-up of the electronic states", "method": {"name": "r²SCAN+rVV10, with Löwdin's projections of the states", "program": "our DFT code", "known_error": "In our tests on 61 crystals, our DFT code and VASP agreed within 0.05 eV on a centre and 1 point on a share nine times in ten, but another choice of orbitals often changes a share by 10 to 60% of itself, and typically moves a centre by 0.1 eV, or by 0.3 for an early metal's d and 0.7 for a metal's p."}, "notes": ["Our DFT code projects the states on free atoms' orbitals, made orthogonal by Löwdin's method, and our own script averages over energy, so counts and shares are approximate.", "A shell's centre is the mean energy of the middle 80% of its filled states, over all its element's atoms, and its marks are the means around their 10% and 90% points. Its count includes its share of the bonds, so a formally empty shell has one too.", "Energies are from the valence-band top, and states are counted down to −12 eV. A shell may have gaps between its marks, so its centre is a mean and needn't be a level. Weight in a distant band can pull a mark far out, and the centre too.", "The shares of the highest filled and the lowest empty state are means over any states that are degenerate with them. Those within 0.3 eV can differ, since a flatter band nearby can outweigh that state.", "The rest of the states lies in shells that aren't named, such as most elements' outer s, or in no orbital, as between the atoms.", "The remaining notes are on the crystal's structure and ground state.", "In a crystal of molecules, the gap in r²SCAN+rVV10 was typically 35 to 45% narrower than by G₀W₀ in our tests."], "caution": "Some of these results are doubtful; see the notes after them.", "structure": {"cell": {"a": 8.243, "b": 8.977, "c": 10.557, "alpha": 99.52, "beta": 92.35, "gamma": 102.02}, "sites": [["C", "2i", -0.0038, 0.391, 0.1449], ["C", "2i", 0.0544, 0.0785, 0.7069], ["C", "2i", 0.0686, 0.0532, 0.833], ["C", "2i", 0.1672, 0.1968, 0.6674], ["C", "2i", 0.1939, 0.1466, 0.9206], ["C", "2i", 0.2044, 0.7141, 0.5062], ["C", "2i", 0.2132, 0.5611, 0.4718], ["C", "2i", 0.2816, 0.5867, 0.8445], ["C", "2i", 0.2935, 0.2873, 0.7558], ["C", "2i", 0.3086, 0.2643, 0.8822], ["C", "2i", 0.3213, 0.8283, 0.4638], ["C", "2i", 0.3364, 0.909, 0.1305], ["C", "2i", 0.3334, 0.3537, 0.3526], ["C", "2i", 0.3372, 0.5186, 0.3959], ["C", "2i", 0.4158, 0.5574, 0.7558], ["C", "2i", 0.4484, 0.7904, 0.3924], ["C", "2i", 0.458, 0.635, 0.3587], ["C", "2i", 0.4646, 0.322, 0.2717], ["C", "2i", 0.48, 0.164, 0.2159], ["H", "2i", 0.0192, 0.0407, 0.1385], ["H", "2i", 0.0453, 0.9951, 0.3594], ["H", "2i", 0.0529, 0.6958, 0.9401], ["H", "2i", 0.0632, 0.4971, 0.1166], ["H", "2i", 0.0757, 0.3476, 0.2078], ["H", "2i", 0.1082, 0.7458, 0.5654], ["H", "2i", 0.1246, 0.4691, 0.502], ["H", "2i", 0.1607, 0.2185, 0.5694], ["H", "2i", 0.2058, 0.1271, 1.0187], ["H", "2i", 0.2309, 0.8306, 0.159], ["H", "2i", 0.312, 0.9484, 0.4855], ["H", "2i", 0.3229, 0.9126, 0.028], ["H", "2i", 0.4099, 0.3355, 0.9482], ["H", "2i", 0.4518, 0.8747, 0.1516], ["H", "2i", 0.4619, 0.1204, 0.6398], ["O", "2i", 0.1383, 0.5761, 0.7791], ["O", "2i", 0.2232, 0.2527, 0.3835], ["O", "2i", 0.3068, 0.6091, 0.9605], ["O", "2i", 0.336, 0.0599, 0.2035], ["O", "2i", 0.3901, 0.8669, 0.8193], ["N", "2i", 0.416, 0.4068, 0.7148]], "relaxed_in": "r²SCAN+rVV10", "starting_structure": "a measured one from the Crystallography Open Database"}, "values": {"filled_shells": {"C 2p": {"electrons_per_atom": 2.7, "centre_eV": -4.92, "lower_mark_eV": -9.5, "upper_mark_eV": -1.0}, "H 1s": {"electrons_per_atom": 0.7, "centre_eV": -5.45, "lower_mark_eV": -9.7, "upper_mark_eV": -2.8}, "O 2p": {"electrons_per_atom": 4.4, "centre_eV": -3.68, "lower_mark_eV": -7.4, "upper_mark_eV": -0.7}, "N 2p": {"electrons_per_atom": 3.2, "centre_eV": -6.46, "lower_mark_eV": -11.1, "upper_mark_eV": -1.1}}, "shares_within_0.3_eV_of_the_valence_band_top_percent": {"O 2p": 49, "C 2p": 39, "N 2p": 9, "H 1s": 1, "the rest": 3}, "shares_within_0.3_eV_of_the_conduction_band_bottom_percent": {"C 2p": 75, "O 2p": 13, "N 2p": 6, "H 1s": 1, "the rest": 4}, "shares_of_the_highest_filled_state_percent": {"C 2p": 49, "O 2p": 33, "N 2p": 15, "H 1s": 1, "the rest": 2}, "shares_of_the_lowest_empty_state_percent": {"C 2p": 76, "O 2p": 11, "N 2p": 8, "the rest": 4}}, "ground_state": {"method": "r²SCAN+rVV10", "program": "our DFT code", "energy_above_hull_meV_per_atom": 233, "magnetic_order": "none"}, "notes_on_the_results": {"notes": ["What a shell has below the lowest energy that is counted, as in the 2s bands of N, O and F, is left out, so its count can be short. That limit may run through a band here, so the marks and centres of N 2p may depend on it.", "The remaining notes are on the crystal's structure and ground state.", "Its volume ends 6% smaller than in the measured structure from which it began. The calculation leaves out thermal and zero-point expansion."]}, "run_times": {"this_property": ["Our DFT code, r²SCAN+rVV10 single point with density of states (80 atoms, 3×3×3 k-mesh, 294-point k-mesh for the density of states): 8.4 min on 16 vCPUs (Intel Xeon)."]}}